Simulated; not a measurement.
{"formula": "Zr8Co2IrCu", "space_group": "C222", "property": "orbital make-up of the electronic states", "method": {"name": "r²SCAN, with Löwdin's projections of the states", "program": "our DFT code", "known_error": "In our tests on 61 crystals, our DFT code and VASP agreed within 0.05 eV on a centre and 1 point on a share nine times in ten, but another choice of orbitals often changes a share by 10 to 60% of itself, and typically moves a centre by 0.1 eV, or by 0.3 for an early metal's d and 0.7 for a metal's p."}, "notes": ["Our DFT code projects the states on free atoms' orbitals, made orthogonal by Löwdin's method, and our own script averages over energy, so counts and shares are approximate.", "A shell's centre is the mean energy of the middle 80% of its filled states, over all its element's atoms, and its marks are the means around their 10% and 90% points. Its count includes its share of the bonds, so a formally empty shell has one too.", "Energies are from the Fermi level, and states are counted down to −12 eV, or −17 for Zr 4d. A shell may have gaps between its marks, so its centre is a mean and needn't be a level. Weight in a distant band can pull a mark far out, and the centre too.", "Densities of states are of both spins, and are converged to about 5%, except beside narrow peaks and in dips. Those at the Fermi level are averaged over about 0.1 eV, so beside a steep edge they take in its tail.", "The rest of the states lies in shells that aren't named, such as most elements' outer s, or in no orbital, as between the atoms. Most metals' empty p shells aren't projected on, so their neighbours' counts and shares take in part of that weight.", "These states are calculated without spin–orbit coupling, which would split Ir 5d.", "These calculations were built for searches that have targets. A number that is said to meet or count for no target, or not to be judged, is one that we don't rely on.", "The remaining notes are on the crystal's structure and ground state.", "r²SCAN puts the magnetic metals Cr, Fe and Co too low in energy beside many of their compounds, so one that has been made can seem unstable, most of all where that element is among its competing phases.", "r²SCAN can give a metal moments that are too large, or that the real one lacks, and can choose the wrong order."], "structure": {"cell": {"a": 5.512, "b": 9.23, "c": 9.031}, "sites": [["Zr", "4k", 0.25, 0.25, 0.5778], ["Zr", "4k", 0.25, 0.25, 0.9181], ["Zr", "8l", 0.2471, 0.0839, 0.2477], ["Co", "2a", 0, 0, 0], ["Co", "2c", 0.5, 0, 0.5], ["Ir", "2b", 0, 0.5, 0], ["Cu", "2d", 0, 0, 0.5]], "relaxed_in": "r²SCAN", "starting_structure": "a calculated one, made by putting other elements into a structure from the Materials Project or the Crystallography Open Database and relaxing it with the learned potential PET-OMat"}, "values": {"filled_shells": {"Zr 4d": {"electrons_per_atom": 3.1, "centre_eV": -1.65, "lower_mark_eV": -4.0, "upper_mark_eV": -0.3}, "Co 3d": {"electrons_per_atom": 7.8, "centre_eV": -1.99, "lower_mark_eV": -3.2, "upper_mark_eV": -0.9}, "Ir 5d": {"electrons_per_atom": 7.9, "centre_eV": -3.56, "lower_mark_eV": -4.3, "upper_mark_eV": -1.7}, "Cu 3d": {"electrons_per_atom": 9.6, "centre_eV": -3.82, "lower_mark_eV": -4.1, "upper_mark_eV": -2.9}}, "states_at_the_fermi_level_per_eV_per_atom": 1.01, "mean_states_per_eV_per_atom_in_ranges_from_the_fermi_level": {"−1.5 to 0 eV": 1.17, "−0.3 to 0 eV": 1.02, "0 to 0.3 eV": 1.01, "0 to 1.5 eV": 1.01}, "shares_at_the_fermi_level_percent": {"Zr 4d": 70, "Co 3d": 11, "Ir 5d": 3, "Cu 3d": 1, "the rest": 15}, "states_at_the_fermi_level_per_eV_per_atom_of_its_element": {"Zr 4d": 1.07, "Co 3d": 0.68, "Ir 5d": 0.35, "Cu 3d": 0.12}}, "ground_state": {"method": "r²SCAN", "program": "our DFT code", "energy_above_hull_meV_per_atom": 48, "magnetic_order": "ferrimagnetic"}, "repeats": [{"of": "the analysis of the shells", "report": ["Our own script projected VASP's r²SCAN states of our DFT code's structure on free atoms' orbitals, made orthogonal by Löwdin's method, so counts and shares are approximate.", "Against our DFT code on the same structure, VASP finds moments that differ by up to 2.40 μB.", "This run departs from the one that found the crystal's state: a moment differs by 2.41 μB. So one of the two isn't converged, or they are in different states. Both runs are VASP's, so its figures, which follow, aren't judged. Filled states per atom, of the shells that this analysis covers, with their centre, and in brackets their mean energies around the 10% and the 90% mark: Zr 4d, 3.1 electrons at −1.65 eV (−3.99 to −0.28); Co 3d, 7.8 electrons at −2.00 eV (−3.23 to −0.88); Ir 5d, 7.9 electrons at −3.55 eV (−4.29 to −1.69); Cu 3d, 9.6 electrons at −3.84 eV (−4.15 to −2.94). Energies are from the Fermi level, and states are counted down to −12 eV, or −17 for Zr 4d. A shell may have gaps between its marks, and a little weight in a distant band can pull either one far out."]}, {"of": "the analysis of the Fermi level", "report": ["Our own script projected VASP's r²SCAN states of our DFT code's structure on free atoms' orbitals, made orthogonal by Löwdin's method, so counts and shares are approximate.", "Against our DFT code on the same structure, VASP finds moments that differ by up to 2.40 μB.", "This run departs from the one that found the crystal's state: a moment differs by 2.41 μB. So one of the two isn't converged, or they are in different states. Both runs are VASP's, so its figures, which follow, aren't judged. States at the Fermi level, per eV and per atom of each element: Zr 4d 1.060, Co 3d 0.662, Ir 5d 0.344 and Cu 3d 0.118. So the states there are 70% Zr 4d, 11% Co 3d, 3% Ir 5d, 1% Cu 3d and 15% in other orbitals. All the states, of both spins, per eV and atom: 1.007 at the Fermi level. Below it they average 1.013 over 0.3 eV and 1.168 over 1.5 eV, and above it 1.005 and 1.005. Within 1.5 eV of the Fermi level, and averaged over about 0.1 eV, that density is highest (1.40) at the lower end of that range. It is lowest (0.65) at +1.45 eV."]}], "notes_on_the_results": {"notes": ["Within 1.5 eV of the Fermi level the density of states, per eV and atom and averaged over about 0.1 eV, is highest (1.40) at the lower end of that range. Within 1.5 eV of the Fermi level it is lowest (0.65) at +1.45 eV."]}, "run_times": {"this_property": ["Our DFT code, r²SCAN single point with density of states (12 atoms, 256 k-points, 1,568-point k-mesh for the density of states, spin-polarised): 4.9 min on 16 vCPUs (AMD EPYC)."]}}